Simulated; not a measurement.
{"property": "energy of a planar fault", "host": "SiC", "host_structure": "zinc-blende", "fault": "intrinsic stacking fault on (1 1 1)", "condition": "+3% of normal strain", "series": ["The intrinsic stacking fault on (1 1 1) in zinc-blende SiC, by normal strain"], "definition": "The energy is the excess over the perfect crystal, for each unit of the fault's area. A negative energy means that the faulted crystal lies below the perfect one. The strain lies along the normal, with the plane's lattice held. Every functional's energy is at r²SCAN's constant normal stress, and counts the work done against that, which is most of the strain's effect, so their agreement on it says little.", "method": "r²SCAN, with plane waves and PAW, in a periodic cell of 40 atoms with no vacuum, and one fault in its 52 Å. The stacking defines the structure, so none was searched for. The atoms and the cell relaxed along the normal, keeping the threefold symmetry. The plane waves faded out smoothly about a cutoff of 390 eV, with Gaussian smearing of 0.01 eV, and energies are taken to zero width. It was relaxed on 9×9×1 k-points, and its energy is on 15×15×1. The DFT code's search for lower electronic states ran on each final structure, and included magnetic ones. HSE06, PBEsol and LDA repeated it as single points on r²SCAN's structures, at 390, 390 and 390 eV. The structures were scaled by 1.000 for PBEsol and 0.994 for LDA, which brings the pure host to that functional's own volume. HSE06 took the coarser mesh, and its energies add r²SCAN's change from that to the finer one. TASK gave band edges alone. There is no spin–orbit coupling, and no vibration or temperature. Neighbours are listed out to 2.30 Å, or to 1.22 times the nearest one's distance if that is more.", "known_errors": "Against measured intrinsic, I2 and single Shockley faults in 20 semiconductors, the median error was 10% (6 mJ/m²) in r²SCAN, 11% in HSE06, 18% in PBEsol and 29% in LDA. r²SCAN missed by a factor of 1.7 to 4.6 in ZnO, where it was low, and in GaN, InN, BeO, ZnS and ZnSe, where it was high. Other stackings' energies weren't checked. Cells half as long again moved 14 faults' energies by 1.2 mJ/m² (0.5%) on average, and at most by 9 (2.5%). The effect of strain or of carriers hasn't been checked against measurements.", "fault_energy_mJ_per_m2": {"r2SCAN": -9.5, "HSE06": -15.1, "PBEsol": -26.5, "LDA": -25.3}, "agreement": "The methods agree on the sign. They span 17, or 89% of their mean size.", "band_edges": {"about": "These are one-electron levels of the repeated cell, with no exciton. Each shift is from the perfect crystal's edge, aligned by the atoms' potentials midway between faults, and a narrowing over the gap means that the bands overlap. r²SCAN looked for the edges at the crystal's valleys and along lines of the plane's zone, and the other functionals took its best k-points, which are in the cell's first two reciprocal vectors. A share is a level's within 4 Å of a fault's middle, where 15% of the atoms lie. A level that the fault binds weakly or repels depends on the faults' spacing, and on the field that their steps of potential leave between them. A shift away from the gap comes from the repetition, and a lone fault has none. Against 12 measured falls of an exciton's energy at stacking faults, HSE06's narrowing had a median error of 23% (0.03 eV). It was within 15% for six of seven faults in 4H-SiC and 78% too large for the (4,1) fault, and 31 to 52% too small in GaN, ZnO and GaAs. Other boundaries' levels weren't checked. Cells half as long again moved five narrowings by 0.02 eV (14%) on average, and more than doubled 3C-SiC's, which is polar.", "HSE06": {"perfect_gap_eV": 2.142, "narrowing_eV": 0.016, "last_filled_level": {"shift_eV": 0.05, "share_near_a_fault": 0.4, "k_in_the_plane": [0.0, 0.0]}, "first_empty_level": {"shift_eV": 0.034, "share_near_a_fault": 0.02, "k_in_the_plane": [0.5, 0.5]}}, "r2SCAN": {"perfect_gap_eV": 1.634, "narrowing_eV": 0.012, "last_filled_level": {"shift_eV": 0.046, "share_near_a_fault": 0.36, "k_in_the_plane": [0.0, 0.0]}, "first_empty_level": {"shift_eV": 0.034, "share_near_a_fault": 0.02, "k_in_the_plane": [0.5, 0.5]}}, "TASK": {"perfect_gap_eV": 1.905, "narrowing_eV": 0.018, "last_filled_level": {"shift_eV": 0.052, "share_near_a_fault": 0.34, "k_in_the_plane": [0.0, 0.0]}, "first_empty_level": {"shift_eV": 0.034, "share_near_a_fault": 0.02, "k_in_the_plane": [0.5, 0.5]}}, "agreement_on_the_narrowing": "The methods agree on the sign. They span 0.006, or 39% of their mean size."}, "rise_in_an_electron's_potential_energy_across_the_fault_towards_the_cation_face_eV": {"r2SCAN": 0.186, "HSE06": 0.19, "PBEsol": 0.18, "LDA": 0.18}, "at_the_fault_r2SCAN": {"energy_for_each_cell_of_the_plane_meV": -4.9, "area_of_that_cell_ang2": 8.22, "on_the_coarser_mesh_mJ_per_m2": -9.5, "expansion_along_the_normal_ang": 0.017, "layers_by_cubic_or_hexagonal_stacking": "ccccccccchhccccccccc", "nearest_inequivalent_atoms": [{"element": "Si", "height_ang": -4.86, "stacking": "cubic", "neighbours_ang": "3 C at 1.896, 1 C at 1.933", "bader_charge_e": 2.86}, {"element": "C", "height_ang": -2.93, "stacking": "cubic", "neighbours_ang": "3 Si at 1.897, 1 Si at 1.933", "bader_charge_e": -2.86}, {"element": "Si", "height_ang": -2.27, "stacking": "hexagonal", "neighbours_ang": "3 C at 1.897, 1 C at 1.939", "bader_charge_e": 2.85}, {"element": "C", "height_ang": -0.33, "stacking": "hexagonal", "neighbours_ang": "3 Si at 1.897, 1 Si at 1.939", "bader_charge_e": -2.86}, {"element": "Si", "height_ang": 0.33, "stacking": "hexagonal", "neighbours_ang": "3 C at 1.897, 1 C at 1.939", "bader_charge_e": 2.86}, {"element": "C", "height_ang": 2.27, "stacking": "hexagonal", "neighbours_ang": "3 Si at 1.896, 1 Si at 1.939", "bader_charge_e": -2.85}, {"element": "Si", "height_ang": 2.92, "stacking": "cubic", "neighbours_ang": "3 C at 1.896, 1 C at 1.933", "bader_charge_e": 2.86}, {"element": "C", "height_ang": 4.86, "stacking": "cubic", "neighbours_ang": "3 Si at 1.896, 1 Si at 1.933", "bader_charge_e": -2.86}]}, "perfect_crystal_r2SCAN": {"space_group": "F-43m (216)", "unstrained_cell_to_which_the_indices_refer": {"a_ang": 4.356, "b_ang": 4.356, "c_ang": 4.356, "alpha": 90.0, "beta": 90.0, "gamma": 90.0}, "bulk_modulus_at_fixed_shape_and_sites_GPa": 227, "unstrained_gap_eV": 1.72, "stress_xx_yy_zz_GPa_tension_positive": [1.3, 1.3, 15.9], "atoms": [{"element": "C", "neighbours_ang": "3 Si at 1.896, 1 Si at 1.933", "bader_charge_e": -2.85}, {"element": "Si", "neighbours_ang": "3 C at 1.896, 1 C at 1.933", "bader_charge_e": 2.85}]}, "structure_r2SCAN": {"space_group": "P3m1 (156)", "cell_ang": [[3.08, 0.0, 0.0], [1.54, 2.668, 0.0], [0.0, 0.0, 51.83]], "atoms_ang": ["Si 0.000 0.000 -0.009", "C 0.000 0.000 1.925", "Si 3.080 1.779 2.582", "C 3.080 1.779 4.516", "Si 1.540 0.889 5.173", "C 1.540 0.889 7.106", "Si 0.000 0.000 7.763", "C 0.000 0.000 9.697", "Si 3.080 1.779 10.354", "C 3.080 1.779 12.288", "Si 1.540 0.889 12.945", "C 1.540 0.889 14.879", "Si 0.000 0.000 15.536", "C 0.000 0.000 17.470", "Si 3.080 1.779 18.127", "C 3.080 1.779 20.060", "Si 1.540 0.889 20.717", "C 1.540 0.889 22.650", "Si 0.000 0.000 23.311", "C 0.000 0.000 25.250", "Si 1.540 0.889 25.909", "C 1.540 0.889 27.848", "Si 0.000 0.000 28.504", "C 0.000 0.000 30.437", "Si 3.080 1.779 31.095", "C 3.080 1.779 33.028", "Si 1.540 0.889 33.685", "C 1.540 0.889 35.619", "Si 0.000 0.000 36.276", "C 0.000 0.000 38.210", "Si 3.080 1.779 38.867", "C 3.080 1.779 40.801", "Si 1.540 0.889 41.458", "C 1.540 0.889 43.392", "Si 0.000 0.000 44.048", "C 0.000 0.000 45.982", "Si 3.080 1.779 46.639", "C 3.080 1.779 48.573", "Si 1.540 0.889 49.230", "C 1.540 0.889 51.164"]}, "run_times": ["r²SCAN relaxation of the perfect crystal, in the DFT code (2 atoms): 8 s on 8 vCPUs (AMD EPYC).", "r²SCAN relaxation of a fault, with single points of it and of the perfect crystal, in the DFT code (40 atoms): 92 s on 16 vCPUs (AMD EPYC).", "HSE06 single points on r²SCAN's structures, in the DFT code (40 atoms): 258 s on 16 vCPUs (AMD EPYC).", "PBEsol search for the perfect crystal's volume, in the DFT code (2 atoms): 3 s on 8 vCPUs (AMD EPYC).", "PBEsol single points on r²SCAN's structures, in the DFT code (40 atoms): 77 s on 16 vCPUs (Intel Xeon).", "LDA search for the perfect crystal's volume, in the DFT code (2 atoms): 4 s on 8 vCPUs (AMD EPYC).", "LDA single points on r²SCAN's structures, in the DFT code (40 atoms): 78 s on 16 vCPUs (Intel Xeon 6975P-C).", "TASK single points on r²SCAN's structures, in the DFT code (40 atoms): 174 s on 16 vCPUs (Intel Xeon 6975P-C)."]}